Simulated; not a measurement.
{"material": "Fd-3m TiW(110) [bcc (110)] on Cmcm ZrGe₂(010)", "family": "joints between two conductors", "design": {"substrate": "ZrGe2", "film": "TiW", "fit": 1}, "method": "One abrupt interface between two stoichiometric slabs in vacuum, at 0 K, with the film strained to the substrate. Indices are on the axes of each space group's standard setting. Each crystal was relaxed beforehand in r²SCAN+rVV10 in VASP. The learned potential PET-MAD ranked its faces and endings, and with D3 chose the arrangement, and but for magnetic metals and some other magnets set the film's thinning and inner displacements and each slab's far face, which DFT holds as they are. r²SCAN+rVV10 in our DFT code (PAW, 480 eV, dipole correction) relaxed up to 6 Å on each side of the interface, and the same atoms of each slab alone, for up to three pairs of endings. The values are those of the pair with the highest work of separation less the cost of its two cuts, which is the potential's less what the bare slabs gain in DFT.", "check_against_measurements": {"summary": "The works were compared with published values for 30 pairs. The 6 pairs of solid elements, whose values rest on estimated surface energies, were 0.27 J/m² off (root mean square), but the 24 of a metal on a carbide, nitride or boride, mostly measured as liquid drops and then raised by 28% (the median by which the solid metals' calculated surface energies exceed their liquids' measured surface tensions), were 1.3 J/m² too high on average, and their differences hardly beat predicting none (1.15 against 1.26 J/m²). The work functions of 41 faces, nearly all of elements, were 0.31 eV off, and 0.11 eV too low on average. Works between other compounds, and the distance, are unchecked. About a fifth of the library was added after this comparison: most of its magnets, ordered alloys and semimetals, every crystal of over 24 atoms, and those with Pr, Nd or a noble gas.", "properties": {"work of separation": {"bar": "missed, with an error in a change of 1.18 J/m², against a bar of 0.45 and 1.44 for predicting no change", "least_change_taken_as_resolved": "1.45 J/m²"}, "contact potential": {"bar": "missed, with an error in a change of 0.41 eV, against a bar of 0.30 and 0.82 for predicting no change", "least_change_taken_as_resolved": "0.45 eV"}}}, "warnings": ["TiW is a small ordered cell, which stands for a crystal whose mixed atoms are usually disordered.", "Nothing tests how far the two crystals would react in time, or whether this interface could be grown. Other faces, endings or oxygen contents can give very different values."], "substrate": {"formula": "ZrGe2", "space_group": "Cmcm", "lattice_lengths_A": [3.81, 15.131, 3.762], "face": "(010)", "cells_in_the_ending": 1, "outer_planes_before_relaxing": "Ge₂, Zr at 2.2 Å, Ge at 2.9 Å", "on_the_relaxed_bare_face": "each element's outermost atom lies at a depth of 0.0 Å for Ge and 2.4 Å for Zr", "bare_work_function_eV": 5.27}, "film": {"formula": "TiW", "space_group": "Fd-3m", "lattice_lengths_A": [6.341, 6.341, 6.341], "face": "(110)", "cells_in_the_ending": 1, "outer_planes_before_relaxing": "Ti₂W₂, Ti₂W₂ at 2.2 Å", "on_the_relaxed_bare_face": "each element's outermost atom lies at a depth of 0.0 Å for Ti and 0.2 Å for W", "note": "The lattice lengths are the unstrained crystal's, and the bare levels the strained film's.", "bare_work_function_eV": 4.62}, "fit": "3 cells of TiW(110) on 6 of ZrGe₂(010), with [1-1-2] along [100], in 86.0 Å² and 144 atoms; the film is strained by +2.8% and −1.9% in the plane and −0.3% along its normal", "values": {"work_of_separation_J_per_m2": 4.06, "shortest_distance_across_A": 2.52, "contact_potential_eV": -0.66}, "standard_errors": {}, "definitions": {"work_of_separation_J_per_m2": "The energy to part the interface into two relaxed slabs, with the film still strained.", "shortest_distance_across_A": "The shortest distance between an atom of the substrate and one of the film.", "contact_potential_eV": "The film's work function less the substrate's, on the bare faces that join."}, "search": ["the learned potential PET-MAD, with D3's dispersion, relaxed 30 placings of 3 pairs of endings, and has a work of separation of 4.22 J/m² for this one", "ZrGe₂ ends, before relaxing and in one cell of its face, in Ge₂, Zr at 2.2 Å, Ge at 2.9 Å", "TiW ends, before relaxing and in one cell of its face, in Ti₂W₂, Ti₂W₂ at 2.2 Å", "TiW's indices are on its ordered cell's axes, and its (110) is the (110) face of its parent bcc"], "other_endings": ["in the same DFT with ZrGe₂ ending in Ge, Zr at 0.7 Å, Ge₂ at 2.9 Å, which ranks 0.21 J/m² behind: contact potential +0.29 eV and work of separation 3.79 J/m², with a bare work function of 4.32 eV for ZrGe₂ and W–Ge nearest across (its joined cell's furthest atom, of Ge, moved 0.33 Å)", "in the same DFT with ZrGe₂ ending in Zr, Ge at 0.7 Å, Ge at 2.5 Å, which ranks 0.54 J/m² behind: contact potential +0.94 eV and work of separation 3.53 J/m², with a bare work function of 3.68 eV for ZrGe₂ and W–Ge nearest across (its joined cell's furthest atom, of Ge, moved 1.07 Å)"], "bonding": "shortest distance across 2.52 Å (Ti–Ge, the film's atom first); contacts within 1.17 times their covalent radii and 0.7 Å of both atoms' shortest: Ti–Ge 20.9 per nm² at 2.52–3.19 Å, W–Ge 18.6 per nm² at 2.53–2.98 Å", "structure": {"cell_A": [[0.0, 7.62, 0.0], [-11.287, 0.0, 0.0], [0.0, 0.0, 40.32]], "symbols": "Zr Ge Ge Zr Ge Ge Zr Ge Ge Zr Ge Ge Zr Ge Ge Zr Ge Ge Zr Ge Ge Zr Ge Ge Zr Ge Ge Zr Ge Ge Zr Ge Ge Zr Ge Ge Zr Ge Ge Zr Ge Ge Zr Ge Ge Zr Ge Ge Zr Ge Ge Zr Ge Ge Zr Ge Ge Zr Ge Ge Zr Ge Ge Zr Ge Ge Zr Ge Ge Zr Ge Ge Ti Ti W W Ti Ti W W Ti Ti W W Ti Ti W W Ti Ti W W Ti Ti W W Ti Ti W W Ti Ti W W Ti Ti W W Ti Ti W W Ti Ti W W Ti Ti W W Ti Ti W W Ti Ti W W Ti Ti W W Ti Ti W W Ti Ti W W Ti Ti W W", "substrate_atoms": 72, "positions_from_the_learned_potential_A": [[-4.7, 7.62, 7.22], [-6.58, 1.9, 7.12], [-4.7, 1.9, 9.24], [-6.58, 3.81, 10.05], [-6.58, 1.9, 12.2], [-4.7, 0.0, 12.21], [-4.7, 1.9, 14.39], [-6.58, 0.0, 15.11], [-4.68, 0.01, 16.85], [-6.59, 1.89, 17.55], [-6.59, 3.82, 19.67], [-4.8, 1.94, 19.75], [-4.7, 3.81, 7.22], [-6.58, 5.71, 7.12], [-4.7, 5.71, 9.24], [-6.58, 7.62, 10.05], [-6.58, 5.72, 12.2], [-4.7, 3.81, 12.21], [-4.7, 5.72, 14.39], [-6.58, 3.81, 15.11], [-4.69, 3.82, 16.83], [-6.58, 5.74, 17.55], [-6.58, 0.01, 19.66], [-4.74, 5.75, 19.76], [-0.94, 7.62, 7.22], [-2.82, 1.9, 7.12], [-0.94, 1.9, 9.24], [-2.82, 3.81, 10.05], [-2.82, 1.9, 12.2], [-0.94, 0.0, 12.21], [-0.94, 1.9, 14.39], [-2.82, 0.0, 15.11], [-0.94, 0.0, 16.91], [-2.82, 1.92, 17.61], [-3.08, 3.82, 19.68], [-0.87, 2.23, 19.96], [-0.94, 3.81, 7.22], [-2.82, 5.71, 7.12], [-0.94, 5.71, 9.24], [-2.82, 7.62, 10.05], [-2.82, 5.72, 12.2], [-0.94, 3.81, 12.21], [-0.94, 5.72, 14.39], [-2.82, 3.81, 15.11], [-0.94, 3.81, 16.87], [-2.83, 5.74, 17.66], [-2.74, 0.29, 19.98], [-1.01, 5.41, 19.95], [-8.47, 7.62, 7.22], [-10.35, 1.9, 7.12], [-8.47, 1.9, 9.24], [-10.35, 3.81, 10.05], [-10.35, 1.9, 12.2], [-8.47, 0.0, 12.21], [-8.47, 1.9, 14.39], [-10.35, 0.0, 15.11], [-8.49, 7.62, 16.85], [-10.33, 1.88, 17.67], [-10.09, 3.8, 19.68], [-8.42, 1.89, 19.75], [-8.47, 3.81, 7.22], [-10.35, 5.71, 7.12], [-8.47, 5.71, 9.24], [-10.35, 7.62, 10.05], [-10.35, 5.72, 12.2], [-8.47, 3.81, 12.21], [-8.47, 5.72, 14.39], [-10.35, 3.81, 15.11], [-8.47, 3.81, 16.83], [-10.34, 5.7, 17.61], [-10.42, 7.33, 19.96], [-8.37, 5.71, 19.75], [-7.06, 5.11, 33.19], [-9.9, 5.08, 33.2], [-0.48, 2.56, 33.02], [-8.95, 2.54, 33.02], [-10.83, 3.83, 30.93], [-9.89, 1.29, 30.92], [-8.01, 3.83, 30.97], [-8.95, 6.36, 30.97], [-7.07, 5.1, 28.71], [-9.89, 5.1, 28.71], [-0.49, 2.56, 28.71], [-8.95, 2.56, 28.71], [-10.82, 3.84, 26.49], [-9.86, 1.31, 26.49], [-8.0, 3.84, 26.44], [-8.93, 6.38, 26.48], [-7.08, 5.08, 24.16], [-9.88, 5.1, 24.28], [-0.47, 2.57, 24.32], [-8.93, 2.57, 24.19], [-10.93, 3.86, 22.07], [-9.9, 1.34, 21.94], [-8.15, 3.85, 21.82], [-9.03, 6.42, 22.16], [-10.82, 0.03, 33.19], [-2.37, 7.62, 33.2], [-4.24, 5.1, 33.02], [-1.43, 5.08, 33.02], [-3.31, 6.37, 30.93], [-2.37, 3.83, 30.92], [-0.48, 6.37, 30.97], [-1.43, 1.28, 30.97], [-10.83, 0.02, 28.71], [-2.37, 0.02, 28.71], [-4.25, 5.1, 28.71], [-1.42, 5.1, 28.71], [-3.33, 6.34, 26.49], [-2.38, 3.82, 26.49], [-0.49, 6.37, 26.52], [-1.42, 1.29, 26.52], [-10.79, 0.06, 24.34], [-2.4, 7.59, 24.34], [-4.26, 5.07, 24.19], [-1.44, 5.09, 24.32], [-3.29, 6.32, 21.97], [-2.26, 3.81, 22.07], [-0.46, 6.42, 22.2], [-1.44, 1.24, 22.22], [-3.29, 2.57, 33.19], [-6.13, 2.54, 33.2], [-8.0, 0.02, 33.02], [-5.19, 0.0, 33.02], [-7.07, 1.29, 30.93], [-6.13, 6.37, 30.92], [-4.24, 1.29, 30.97], [-5.19, 3.82, 30.97], [-3.31, 2.56, 28.71], [-6.13, 2.56, 28.71], [-8.01, 0.02, 28.71], [-5.19, 0.02, 28.71], [-7.06, 1.3, 26.45], [-6.14, 6.36, 26.45], [-4.26, 1.27, 26.48], [-5.2, 3.82, 26.45], [-3.31, 2.55, 24.29], [-6.12, 2.57, 24.16], [-7.99, 0.05, 24.22], [-5.21, 7.6, 24.22], [-6.99, 1.33, 21.92], [-6.2, 6.31, 21.92], [-4.16, 1.23, 22.16], [-5.04, 3.79, 21.82]], "relaxed_positions_A": [[-4.7, 7.62, 7.22], [-6.58, 1.9, 7.12], [-4.7, 1.9, 9.24], [-6.58, 3.81, 10.05], [-6.58, 1.9, 12.2], [-4.7, 0.0, 12.21], [-4.7, 1.9, 14.39], [-6.58, 0.0, 15.11], [-4.68, 0.02, 16.86], [-6.58, 1.89, 17.57], [-6.59, 3.81, 19.74], [-4.79, 1.94, 19.77], [-4.7, 3.81, 7.22], [-6.58, 5.71, 7.12], [-4.7, 5.71, 9.24], [-6.58, 7.62, 10.05], [-6.58, 5.72, 12.2], [-4.7, 3.81, 12.21], [-4.7, 5.72, 14.39], [-6.58, 3.81, 15.11], [-4.7, 3.82, 16.85], [-6.59, 5.74, 17.57], [-6.58, 0.01, 19.72], [-4.74, 5.76, 19.78], [-0.94, 7.62, 7.22], [-2.82, 1.9, 7.12], [-0.94, 1.9, 9.24], [-2.82, 3.81, 10.05], [-2.82, 1.9, 12.2], [-0.94, 0.0, 12.21], [-0.94, 1.9, 14.39], [-2.82, 0.0, 15.11], [-0.94, 0.0, 16.9], [-2.82, 1.93, 17.59], [-3.06, 3.83, 19.7], [-0.89, 2.19, 19.94], [-0.94, 3.81, 7.22], [-2.82, 5.71, 7.12], [-0.94, 5.71, 9.24], [-2.82, 7.62, 10.05], [-2.82, 5.72, 12.2], [-0.94, 3.81, 12.21], [-0.94, 5.72, 14.39], [-2.82, 3.81, 15.11], [-0.94, 3.81, 16.87], [-2.83, 5.74, 17.68], [-2.72, 0.27, 19.98], [-0.99, 5.43, 19.94], [-8.47, 7.62, 7.22], [-10.35, 1.9, 7.12], [-8.47, 1.9, 9.24], [-10.35, 3.81, 10.05], [-10.35, 1.9, 12.2], [-8.47, 0.0, 12.21], [-8.47, 1.9, 14.39], [-10.35, 0.0, 15.11], [-8.49, 7.61, 16.86], [-10.34, 1.88, 17.68], [-10.1, 3.8, 19.71], [-8.43, 1.87, 19.78], [-8.47, 3.81, 7.22], [-10.35, 5.71, 7.12], [-8.47, 5.71, 9.24], [-10.35, 7.62, 10.05], [-10.35, 5.72, 12.2], [-8.47, 3.81, 12.21], [-8.47, 5.72, 14.39], [-10.35, 3.81, 15.11], [-8.47, 3.8, 16.85], [-10.35, 5.69, 17.59], [-10.45, 7.36, 19.97], [-8.39, 5.69, 19.77], [-7.05, 5.11, 33.21], [-9.89, 5.07, 33.22], [-0.47, 2.55, 33.04], [-8.94, 2.54, 33.03], [-10.83, 3.82, 30.94], [-9.88, 1.28, 30.94], [-8.0, 3.83, 30.98], [-8.95, 6.35, 30.98], [-7.06, 5.09, 28.73], [-9.89, 5.09, 28.73], [-0.48, 2.55, 28.73], [-8.94, 2.55, 28.73], [-10.79, 3.83, 26.5], [-9.86, 1.31, 26.51], [-7.98, 3.84, 26.47], [-8.94, 6.37, 26.5], [-7.06, 5.08, 24.18], [-9.86, 5.12, 24.28], [-0.47, 2.57, 24.33], [-8.94, 2.58, 24.22], [-10.92, 3.86, 22.09], [-9.9, 1.35, 21.97], [-8.12, 3.86, 21.92], [-9.02, 6.42, 22.18], [-10.81, 0.03, 33.21], [-2.37, 7.61, 33.22], [-4.23, 5.09, 33.04], [-1.42, 5.08, 33.03], [-3.3, 6.36, 30.94], [-2.36, 3.82, 30.94], [-0.48, 6.37, 30.98], [-1.42, 1.27, 30.98], [-10.83, 0.01, 28.73], [-2.36, 0.01, 28.73], [-4.24, 5.09, 28.73], [-1.42, 5.09, 28.73], [-3.32, 6.33, 26.51], [-2.4, 3.81, 26.5], [-0.47, 6.37, 26.54], [-1.43, 1.27, 26.54], [-10.8, 0.07, 24.34], [-2.38, 7.58, 24.35], [-4.24, 5.06, 24.22], [-1.42, 5.07, 24.33], [-3.29, 6.3, 21.98], [-2.27, 3.79, 22.09], [-0.47, 6.42, 22.21], [-1.43, 1.23, 22.22], [-3.29, 2.57, 33.21], [-6.13, 2.53, 33.22], [-8.0, 0.01, 33.04], [-5.18, -0.0, 33.03], [-7.07, 1.28, 30.94], [-6.12, 6.36, 30.94], [-4.24, 1.29, 30.98], [-5.18, 3.81, 30.98], [-3.3, 2.55, 28.73], [-6.12, 2.55, 28.73], [-8.01, 0.01, 28.73], [-5.18, 0.01, 28.73], [-7.04, 1.29, 26.46], [-6.14, 6.35, 26.46], [-4.25, 1.27, 26.51], [-5.21, 3.81, 26.47], [-3.32, 2.53, 24.29], [-6.13, 2.56, 24.18], [-8.0, 0.05, 24.24], [-5.19, 7.59, 24.24], [-7.02, 1.33, 21.95], [-6.17, 6.3, 21.95], [-4.16, 1.22, 22.18], [-5.06, 3.78, 21.92]], "largest_force_eV_per_A": 0.04}, "run_times": ["structure search with the learned potential PET-MAD and D3 (144 atoms): 237 s on 16 vCPUs (AMD EPYC).", "r²SCAN+rVV10 relaxation of a slab in our DFT code, 7 runs (72 to 144 atoms): 44 to 408 s each on 16 vCPUs (AMD EPYC, Intel Xeon).", "r²SCAN+rVV10 single point of a slab in our DFT code, 3 runs (144 atoms): 251 to 332 s each on 60 vCPUs (Intel Xeon).", "r²SCAN+rVV10 single point of a slab in our DFT code, 4 runs (72 atoms): 50 to 108 s each on 16 vCPUs (AMD EPYC)."]}